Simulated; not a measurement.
{"formula": "C20H10N4O4", "space_group": "Cmce", "property": "effective masses", "method": {"name": "r²SCAN+rVV10 without spin–orbit coupling or phonons, as the bare bands' conductivity masses, averaged over each edge's carriers at 300 K", "program": "The DFT code and BoltzTraP2 26.3.1"}, "notes": ["A carrier's mass is the harmonic mean over directions.", "The distance to the next band is the least at one k-point, among the states within 0.1 eV of the edge.", "A density-of-states mass gives the effective density of states at 300 K, and can lie under the conductivity mass where a band isn't parabolic.", "Values are capped at 50 mₑ. A heavier mass is only rough, and the interpolation's noise can make it far too light.", "Coordinates of k are in the reciprocal axes of the conventional cell."], "caution": "Some of these results are doubtful; see the notes after them.", "values": {"electron_mass_mₑ": 5.0, "electron_masses_by_direction_mₑ": {"along c": 3.0, "along b": 3.7, "along a": "over 50"}, "electron_density_of_states_mass_mₑ": 3.7, "effective_density_of_conduction_states_at_300_K_per_cm3": 1.8e+20, "conduction_bottom_at": "zone-boundary point k = (1, 0, 0)", "distance_to_the_next_conduction_band_eV": 0.14, "hole_mass_mₑ": 13, "hole_masses_by_direction_mₑ": {"along b": 5.1, "along c": "over 50", "along a": "over 50"}, "hole_density_of_states_mass_mₑ": 9.0, "effective_density_of_valence_states_at_300_K_per_cm3": 6.8e+20, "valence_top_at": "zone-boundary point k = (1, 0, 0)", "distance_to_the_next_valence_band_eV": 0.0}, "structure": {"cell": {"a": 34.457, "b": 5.598, "c": 7.746}, "sites": [["C", "8d", 0.1388, 0, 0], ["C", "8f", 0, 0.2244, 0.0912], ["C", "16g", 0.034, 0.1084, 0.044], ["C", "16g", 0.0749, 0.1792, 0.0746], ["C", "16g", 0.1588, 0.1943, 0.9335], ["C", "16g", 0.1991, 0.1849, 0.9369], ["H", "8f", 0, 0.1072, 0.66], ["H", "16g", 0.1436, 0.1536, 0.38], ["H", "16g", 0.2163, 0.1673, 0.3877], ["O", "16g", 0.0867, 0.1467, 0.6503], ["N", "8d", 0.0976, 0, 0], ["N", "8d", 0.2192, 0, 0]], "relaxed_in": "r²SCAN+rVV10", "starting_structure": "a measured one from the Crystallography Open Database"}, "ground_state": {"method": "r²SCAN+rVV10", "program": "dft", "energy_above_hull_meV_per_atom": 251, "magnetic_order": "none"}, "notes_on_the_results": {"notes": ["Electrons, whose edge lies at the zone-boundary point k = (1, 0, 0): 3.00 mₑ along c, 3.67 along b and over 6400 along a, with a harmonic mean of 4.95. Their density-of-states mass, with all bands and valleys, is 3.70 mₑ. At the edge's own wavevector, the next band lies 0.30 eV higher. Among the states within 0.1 eV of the edge, that vertical distance falls to about 0.14 eV.", "Holes, whose edge lies at the zone-boundary point k = (1, 0, 0): 5.06 mₑ along b, 61 along c and 74 along a, with a harmonic mean of 13.2. Their density-of-states mass, with all bands and valleys, is 8.98 mₑ. At the edge's own wavevector, the next band lies 0.05 eV lower. Among the states within 0.1 eV of the edge, that vertical distance falls to zero.", "The gap of these bands, 1.39 eV, is well under HSE06's with spin–orbit coupling, 2.51, so their edges may be other states than the real ones, or have other shapes.", "The remaining notes are on the crystal's structure and ground state.", "Its volume ends 6% smaller than in the measured structure from which it began. The calculation leaves out thermal and zero-point expansion.", "In our tests on crystals of molecules, so narrow a gap in r²SCAN+rVV10 was typically 25 to 40% narrower than HSE06's, which may itself be too narrow."], "on_the_method": {"known_error": "We have no test on crystals of molecules or on bands as narrow as its electrons' and holes', whose masses depend strongly on the functional, and whose real carriers often hop as small polarons."}}, "run_times": {"this_property": ["r²SCAN+rVV10 single point with band energies, 6 runs (76 atoms, 15 k-points): from 8 s (bands at 1 k-point) to 93 s (bands at 320 k-points) on 16 vCPUs, summing to 4.8 min.", "BoltzTraP2, band interpolation and Boltzmann transport (76 atoms, 6 bands, 198 irreducible k-points): 3 s on 4 vCPUs (AMD EPYC).", "Together these used 78 vCPU-minutes."]}}